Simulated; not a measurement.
{"material": "amorphous Ti₀.₇Ga₀.₃O₁.₈₅ on monolayer MoTe₂", "family": "amorphous insulators on monolayer channels", "design": {"channel": "MoTe2", "host": "Ti", "guest": "Ga", "share": 0.3, "nitrogen": 0}, "what": "one periodic stack of amorphous Ti₀.₇Ga₀.₃O₁.₈₅ and monolayer MoTe₂, with two interfaces", "formula": "Ga16Mo12Ti37H8O102Te24", "method": "A stack is periodic, with one perfect trigonal prismatic sheet of 12 formula units between the two faces of a film of the insulator. The film was melted and quenched alone by the learned potential PET-MAD, with every mass set to 25 u, and four hydrogens on each face, which extra anions balance (two H₂O in an oxide). Restraints kept it within 21 Å, the anions apart, and each hydrogen on an anion near its face. That potential, with D3's dispersion, laid the sheet on the film and set the stack's height. Then r²SCAN+rVV10 relaxed its atoms for up to about eight steps at Γ, and r²SCAN at one other k-point lined up the sheet and the film's middle by the potentials at their atoms. The insulator's edges are medians over 6 cells of the glass alone, which PET-MAD quenched and r²SCAN relaxed. They are from PBE0 with 1/ε∞ of exact exchange, in one snapshot of PET-MAD's zero-point and 300 K vibrations. The sheet is cut from the 2H crystal, as r²SCAN+rVV10 relaxes that. Its edges are the free sheet's in HSE06, each moved as spin–orbit coupling moves r²SCAN's. The code is our DFT code, but for the crystal, the spin–orbit shifts and the glass's ε∞, which are VASP's.", "check_against_measurements": {"summary": "This method failed its check, against 20 barriers for holes by photoemission on MoS₂ and WS₂ of one or more layers. A change of insulator was 1.31 eV off (root mean square), where 0.5 was allowed and predicting no change gives 1.28. The values were 1.0 eV off, and the worst, one each of TiO₂ and ZnO, 2.5 eV. Three changes of channel on silica were 0.95 eV off, against 0.57. Six conduction edges by internal photoemission were from 0.4 eV too low to 1.4 eV too high. These figures are from before hydrogen was tethered to the anions in the melt. The channel's gap, which the barrier for electrons subtracts, is unchecked, as are the density, the permittivity and the bonds.", "properties": {}}, "caveats": ["The barriers rest on the dipoles of the film's faces, which the potential and the assumed amount of hydrogen set, and the standard errors leave that out. The potential feels no long-range field, and nothing keeps a film unpolarised. So a stack's barriers are for the film's middle, between faces whose own can differ by 2 eV. An insulator that is grown on a sheet may meet it quite differently, and its screening of the sheet's gap isn't included.", "A stack has a gap if r²SCAN gives it over 0.3 eV at its one k-point. The others are averaged in, and the mean is unsound if they are the majority.", "By our own rule, a cell is partly crystallised if its cations' strongest Bragg peak is over half a perfect crystal's. Glassy ones have 0.15 to 0.4 of it, and some lie between.", "The hybrid's gaps of these glasses can miss those of real films by about 2 eV either way. Silica's is 9.9 eV against a measured 8.9 (Afanas'ev and Stesmans, 2000).", "The quick quench leaves defects in some films, such as molecules of water, or silicon with under four anions."], "this_stack": {"electron_barrier_ev": -0.21, "hole_barrier_ev": 3.857, "r2scan_gap_at_one_k_point_ev": 0.488}, "mean_of_all_stacks": {"electron_barrier_ev": 0.142, "hole_barrier_ev": 3.504, "percent_with_a_gap": 100.0}, "partly_crystallised": false, "strongest_bragg_peak_of_the_cations": 0.249, "closest_pair_across_without_hydrogen": {"atoms": "Te–O", "angstrom": 3.15}, "hydrogens_on_no_anion": 0, "oxygens_with_two_or_more_hydrogens": 1, "quench_ps": 15.3, "structure_from_learned_potential": {"lattice_angstrom": [[12.271, 0.0, 0.0], [-6.135, 10.627, 0.0], [0.0, 0.0, 24.051]], "sites_fractional": [["Mo", 0.1691, 0.694, 0.0642], ["Te", 0.8354, 0.3607, 0.9894], ["Te", 0.8346, 0.3598, 0.1391], ["Mo", 0.3358, 0.0286, 0.0631], ["Te", 0.0034, 0.6952, 0.9906], ["Te", 0.002, 0.6943, 0.1397], ["Mo", 0.1682, 0.194, 0.064], ["Te", 0.8344, 0.8598, 0.9905], ["Te", 0.8345, 0.8597, 0.1404], ["Mo", 0.3361, 0.527, 0.0641], ["Te", 0.0001, 0.1924, 0.9898], ["Te", 0.0022, 0.1941, 0.1396], ["Mo", 0.5018, 0.8596, 0.0641], ["Te", 0.1689, 0.5266, 0.9894], ["Te", 0.1695, 0.5271, 0.1386], ["Mo", 0.4997, 0.3571, 0.0645], ["Te", 0.1672, 0.027, 0.9893], ["Te", 0.1707, 0.029, 0.1383], ["Mo", 0.6677, 0.6938, 0.0656], ["Te", 0.3346, 0.3594, 0.9891], ["Te", 0.3353, 0.3594, 0.1386], ["Mo", 0.8352, 0.0265, 0.0654], ["Te", 0.5028, 0.6933, 0.9893], ["Te", 0.501, 0.6934, 0.14], ["Mo", 0.6678, 0.1941, 0.064], ["Te", 0.3359, 0.8603, 0.989], ["Te", 0.3354, 0.8629, 0.1376], ["Mo", 0.8356, 0.5267, 0.0648], ["Te", 0.5017, 0.1939, 0.9887], ["Te", 0.5012, 0.1927, 0.1393], ["Mo", 0.0015, 0.8611, 0.0652], ["Te", 0.665, 0.5245, 0.992], ["Te", 0.6675, 0.524, 0.1388], ["Mo", 0.0017, 0.3601, 0.0644], ["Te", 0.6694, 0.0263, 0.9902], ["Te", 0.6674, 0.0278, 0.1389], ["O", 0.0339, 0.092, 0.5564], ["Ti", 0.6011, 0.0987, 0.519], ["O", 0.3174, 0.6285, 0.3457], ["O", 0.646, 0.6961, 0.5192], ["Ti", 0.1508, 0.0219, 0.8072], ["Ti", 0.9934, 0.4493, 0.3327], ["O", 0.2119, 0.7466, 0.7162], ["Ti", 0.3709, 0.0307, 0.5973], ["O", 0.3404, 0.7665, 0.2538], ["O", 0.428, 0.5359, 0.4392], ["O", 0.0313, 0.3365, 0.2912], ["Ga", 0.4781, 0.586, 0.8069], ["O", 0.5873, 0.7422, 0.6205], ["O", 0.8544, 0.4467, 0.3333], ["O", 0.5473, 0.6351, 0.3219], ["Ga", 0.6012, 0.5273, 0.2919], ["O", 0.7931, 0.7978, 0.6948], ["O", 0.0397, 0.0686, 0.7821], ["O", 0.0999, 0.5852, 0.3795], ["O", 0.3283, 0.5663, 0.8209], ["O", 0.4664, 0.0381, 0.2666], ["O", 0.3713, 0.2635, 0.717], ["Ti", 0.2769, 0.9095, 0.7328], ["Ti", 0.8762, 0.0967, 0.5632], ["O", 0.2293, 0.3531, 0.3709], ["Ga", 0.5625, 0.9314, 0.4088], ["O", 0.0677, 0.5077, 0.7913], ["O", 0.485, 0.4427, 0.8099], ["O", 0.9847, 0.8592, 0.6423], ["Ti", 0.4497, 0.3331, 0.6513], ["Ga", 0.4668, 0.6889, 0.6784], ["O", 0.9126, 0.2206, 0.7233], ["O", 0.2789, 0.4231, 0.2643], ["O", 0.7217, 0.6269, 0.6143], ["O", 0.5106, 0.0051, 0.5835], ["O", 0.7354, 0.0272, 0.3987], ["Ga", 0.8081, 0.7539, 0.4872], ["Ti", 0.2471, 0.7089, 0.3137], ["O", 0.4629, 0.9131, 0.3498], ["Ti", 0.1622, 0.4828, 0.5353], ["Ti", 0.8229, 0.8016, 0.6164], ["O", 0.0976, 0.5827, 0.2754], ["Ti", 0.2823, 0.0904, 0.4705], ["O", 0.054, 0.129, 0.6737], ["Ti", 0.5522, 0.5788, 0.5899], ["O", 0.3037, 0.0033, 0.8014], ["O", 0.2228, 0.8477, 0.3354], ["Ti", 0.8311, 0.5751, 0.3849], ["O", 0.5396, 0.7747, 0.4248], ["O", 0.2646, 0.8839, 0.5502], ["Ga", 0.5661, 0.3367, 0.3933], ["O", 0.1197, 0.9132, 0.7378], ["Ti", 0.9708, 0.5444, 0.7518], ["O", 0.6317, 0.3709, 0.4659], ["Ti", 0.0682, 0.2579, 0.3457], ["O", 0.0396, 0.9025, 0.252], ["O", 0.4964, 0.8544, 0.6677], ["O", 0.4122, 0.5574, 0.5482], ["O", 0.4484, 0.5019, 0.6541], ["O", 0.1858, 0.3645, 0.7227], ["O", 0.7649, 0.2318, 0.4702], ["O", 0.5412, 0.4249, 0.5758], ["O", 0.548, 0.0686, 0.8768], ["Ga", 0.6775, 0.7773, 0.281], ["O", 0.2022, 0.0187, 0.6006], ["O", 0.52, 0.0063, 0.4612], ["Ti", 0.497, 0.6766, 0.4951], ["O", 0.6954, 0.9362, 0.758], ["Ti", 0.0744, 0.5956, 0.4526], ["Ti", 0.1259, 0.025, 0.3031], ["O", 0.27, 0.1889, 0.8304], ["O", 0.4783, 0.8011, 0.5355], ["O", 0.6671, 0.161, 0.7258], ["O", 0.3019, 0.1197, 0.3073], ["O", 0.5351, 0.1855, 0.3654], ["Ti", 0.4118, 0.0476, 0.3354], ["O", 0.5379, 0.2374, 0.7883], ["Ga", 0.7748, 0.5059, 0.6377], ["O", 0.4579, 0.9493, 0.7614], ["O", 0.1809, 0.1677, 0.4439], ["O", 0.8211, 0.4934, 0.5644], ["Ti", 0.4108, 0.2839, 0.7903], ["O", 0.6235, 0.8805, 0.2546], ["Ti", 0.044, 0.1932, 0.7386], ["O", 0.7005, 0.0429, 0.6507], ["O", 0.8648, 0.8055, 0.7857], ["O", 0.2953, 0.0124, 0.4124], ["O", 0.636, 0.7127, 0.8346], ["O", 0.1442, 0.4, 0.6015], ["O", 0.8856, 0.6223, 0.6915], ["O", 0.9116, 0.7888, 0.5478], ["Ti", 0.9458, 0.7828, 0.719], ["O", 0.1311, 0.177, 0.2959], ["O", 0.4235, 0.1153, 0.5165], ["Ga", 0.1473, 0.1298, 0.616], ["O", 0.0724, 0.9121, 0.8625], ["O", 0.8766, 0.9133, 0.4544], ["O", 0.6196, 0.4075, 0.6842], ["Ti", 0.6075, 0.9073, 0.5984], ["Ga", 0.4517, 0.636, 0.3777], ["O", 0.2008, 0.3859, 0.4877], ["O", 0.4099, 0.3247, 0.3821], ["Ti", 0.3265, 0.2937, 0.315], ["Ti", 0.1157, 0.8398, 0.3899], ["Ti", 0.5201, 0.2955, 0.5294], ["O", 0.6555, 0.2641, 0.5483], ["O", 0.5475, 0.6794, 0.7405], ["Ti", 0.597, 0.9829, 0.7188], ["O", 0.4498, 0.2071, 0.6105], ["Ti", 0.8588, 0.1859, 0.4305], ["O", 0.0316, 0.5163, 0.6817], ["O", 0.7017, 0.6561, 0.2459], ["Ga", 0.1812, 0.4544, 0.791], ["O", 0.7038, 0.0296, 0.5378], ["O", 0.1215, 0.9737, 0.4967], ["O", 0.7927, 0.9285, 0.5924], ["O", 0.7842, 0.3527, 0.6648], ["Ga", 0.3118, 0.7685, 0.5339], ["Ti", 0.0341, 0.0607, 0.4776], ["O", 0.0099, 0.4585, 0.5106], ["O", 0.354, 0.9912, 0.6706], ["Ti", 0.0842, 0.8492, 0.5761], ["O", 0.9685, 0.7124, 0.3593], ["Ga", 0.8349, 0.9496, 0.3841], ["O", 0.9319, 0.1505, 0.4893], ["O", 0.817, 0.8654, 0.3234], ["O", 0.886, 0.5121, 0.4447], ["O", 0.0911, 0.2905, 0.8179], ["O", 0.462, 0.3761, 0.2733], ["O", 0.8955, 0.2264, 0.6019], ["Ga", 0.474, 0.0695, 0.8131], ["Ga", 0.9435, 0.7613, 0.8407], ["O", 0.2836, 0.291, 0.621], ["O", 0.9909, 0.6916, 0.784], ["O", 0.7737, 0.6497, 0.4309], ["Ti", 0.801, 0.3991, 0.5063], ["O", 0.2392, 0.6363, 0.4805], ["Ti", 0.1648, 0.6445, 0.654], ["Ti", 0.7155, 0.801, 0.7615], ["O", 0.9731, 0.3254, 0.391], ["O", 0.8065, 0.4223, 0.7723], ["Ga", 0.4965, 0.9049, 0.2718], ["O", 0.1003, 0.753, 0.4571], ["O", 0.0716, 0.9598, 0.3701], ["O", 0.2271, 0.635, 0.5824], ["O", 0.3817, 0.2842, 0.4887], ["O", 0.088, 0.7285, 0.6131], ["O", 0.969, 0.1154, 0.3882], ["Ti", 0.676, 0.3192, 0.7319], ["O", 0.2971, 0.5903, 0.6752], ["Ti", 0.8133, 0.2191, 0.6688], ["O", 0.8069, 0.6615, 0.8815], ["O", 0.6665, 0.4791, 0.3504], ["Ti", 0.3043, 0.3597, 0.445], ["Ti", 0.257, 0.4226, 0.6536], ["H", 0.1066, 0.5644, 0.2371], ["H", 0.1899, 0.4008, 0.2669], ["H", 0.3248, 0.5083, 0.2792], ["H", 0.9606, 0.8326, 0.2651], ["H", 0.1428, 0.2627, 0.8367], ["H", 0.684, 0.6847, 0.8575], ["H", 0.6226, 0.1494, 0.8814], ["H", 0.8209, 0.6208, 0.9125]]}, "structure_after_r2scan": {"lattice_angstrom": [[12.271, 0.0, 0.0], [-6.135, 10.627, 0.0], [0.0, 0.0, 24.051]], "sites_fractional": [["Mo", 0.1574, 0.7141, 0.0607], ["Te", 0.8228, 0.3649, 0.982], ["Te", 0.8219, 0.3652, 0.1385], ["Mo", 0.3397, 0.0335, 0.0589], ["Te", 0.9928, 0.7004, 0.9834], ["Te", 0.9894, 0.6982, 0.1384], ["Mo", 0.1555, 0.216, 0.0596], ["Te", 0.8232, 0.8663, 0.9833], ["Te", 0.8231, 0.8648, 0.1393], ["Mo", 0.3389, 0.5317, 0.0604], ["Te", 0.987, 0.1976, 0.9823], ["Te", 0.9905, 0.1996, 0.1393], ["Mo", 0.4734, 0.8487, 0.0609], ["Te", 0.1563, 0.5311, 0.9923], ["Te", 0.1562, 0.5314, 0.1286], ["Mo", 0.4714, 0.347, 0.0593], ["Te", 0.1563, 0.0339, 0.992], ["Te", 0.1588, 0.0355, 0.1274], ["Mo", 0.656, 0.7138, 0.061], ["Te", 0.3218, 0.3659, 0.9812], ["Te", 0.3232, 0.3636, 0.1373], ["Mo", 0.8391, 0.0325, 0.0618], ["Te", 0.4902, 0.6988, 0.9825], ["Te", 0.4894, 0.6973, 0.139], ["Mo", 0.6554, 0.215, 0.0601], ["Te", 0.3236, 0.8645, 0.9819], ["Te", 0.3226, 0.8685, 0.1376], ["Mo", 0.8385, 0.5312, 0.06], ["Te", 0.4894, 0.1991, 0.9809], ["Te", 0.4883, 0.1985, 0.1383], ["Mo", 0.9748, 0.8508, 0.0608], ["Te", 0.6535, 0.5299, 0.9938], ["Te", 0.6539, 0.5281, 0.1278], ["Mo", 0.9731, 0.3491, 0.0606], ["Te", 0.6574, 0.0311, 0.9939], ["Te", 0.6549, 0.033, 0.129], ["O", 0.0367, 0.0921, 0.5578], ["Ti", 0.6056, 0.0983, 0.52], ["O", 0.3207, 0.6374, 0.3509], ["O", 0.6513, 0.6969, 0.5199], ["Ti", 0.1492, 0.0169, 0.8079], ["Ti", 0.9998, 0.4517, 0.3328], ["O", 0.2119, 0.7431, 0.7177], ["Ti", 0.3733, 0.0296, 0.5975], ["O", 0.3535, 0.771, 0.2546], ["O", 0.4325, 0.5385, 0.4393], ["O", 0.0399, 0.3401, 0.2926], ["Ga", 0.4815, 0.5851, 0.8089], ["O", 0.5901, 0.7404, 0.6216], ["O", 0.8591, 0.447, 0.3353], ["O", 0.5449, 0.6317, 0.3189], ["Ga", 0.6081, 0.5288, 0.2908], ["O", 0.7966, 0.7974, 0.6971], ["O", 0.0367, 0.0624, 0.7817], ["O", 0.101, 0.5846, 0.3814], ["O", 0.3318, 0.5693, 0.8185], ["O", 0.4725, 0.0428, 0.2671], ["O", 0.3717, 0.259, 0.7179], ["Ti", 0.2801, 0.9074, 0.7337], ["Ti", 0.8798, 0.0967, 0.5651], ["O", 0.2316, 0.3546, 0.3729], ["Ga", 0.5652, 0.9325, 0.4089], ["O", 0.0662, 0.5011, 0.7924], ["O", 0.4835, 0.4387, 0.8094], ["O", 0.9863, 0.8568, 0.6449], ["Ti", 0.4502, 0.3311, 0.653], ["Ga", 0.4703, 0.6856, 0.6802], ["O", 0.9128, 0.2187, 0.7258], ["O", 0.2849, 0.4189, 0.2659], ["O", 0.7247, 0.6262, 0.616], ["O", 0.5132, 0.0048, 0.5846], ["O", 0.7387, 0.0293, 0.4004], ["Ga", 0.8141, 0.7558, 0.4887], ["Ti", 0.2554, 0.714, 0.3122], ["O", 0.4683, 0.9177, 0.3498], ["Ti", 0.1651, 0.4839, 0.5358], ["Ti", 0.8247, 0.8001, 0.6187], ["O", 0.1059, 0.5839, 0.2755], ["Ti", 0.2843, 0.0917, 0.4704], ["O", 0.0569, 0.132, 0.6745], ["Ti", 0.5536, 0.5766, 0.5904], ["O", 0.3074, 0.0076, 0.8004], ["O", 0.2279, 0.8512, 0.3344], ["Ti", 0.8359, 0.5756, 0.3846], ["O", 0.5461, 0.7766, 0.4249], ["O", 0.2662, 0.8816, 0.5521], ["Ga", 0.5695, 0.3388, 0.394], ["O", 0.121, 0.9089, 0.7395], ["Ti", 0.9714, 0.541, 0.753], ["O", 0.6337, 0.3697, 0.4672], ["Ti", 0.072, 0.2579, 0.3467], ["O", 0.0432, 0.9051, 0.2513], ["O", 0.4998, 0.8517, 0.6691], ["O", 0.4181, 0.5578, 0.5479], ["O", 0.4495, 0.5003, 0.6549], ["O", 0.1868, 0.363, 0.7244], ["O", 0.7692, 0.2328, 0.4723], ["O", 0.5447, 0.424, 0.5773], ["O", 0.5576, 0.0566, 0.873], ["Ga", 0.6832, 0.778, 0.2804], ["O", 0.2034, 0.0172, 0.602], ["O", 0.5225, 0.0055, 0.4624], ["Ti", 0.5034, 0.6782, 0.4946], ["O", 0.6977, 0.9348, 0.7596], ["Ti", 0.0752, 0.5961, 0.4538], ["Ti", 0.1295, 0.0245, 0.3026], ["O", 0.2658, 0.1863, 0.8304], ["O", 0.4826, 0.8003, 0.5368], ["O", 0.6671, 0.159, 0.7276], ["O", 0.3062, 0.1214, 0.3082], ["O", 0.5382, 0.1879, 0.3663], ["Ti", 0.4165, 0.0496, 0.3347], ["O", 0.5389, 0.2357, 0.7898], ["Ga", 0.7765, 0.5039, 0.6393], ["O", 0.4562, 0.9461, 0.7616], ["O", 0.1846, 0.1699, 0.4444], ["O", 0.8214, 0.4911, 0.5657], ["Ti", 0.4089, 0.2789, 0.792], ["O", 0.638, 0.8911, 0.2595], ["Ti", 0.0446, 0.1912, 0.7407], ["O", 0.701, 0.0415, 0.6527], ["O", 0.8663, 0.7995, 0.7884], ["O", 0.2972, 0.0115, 0.4135], ["O", 0.6391, 0.7092, 0.8363], ["O", 0.1468, 0.4019, 0.6027], ["O", 0.8867, 0.6191, 0.6936], ["O", 0.9153, 0.7899, 0.55], ["Ti", 0.9472, 0.7794, 0.7218], ["O", 0.1338, 0.1765, 0.298], ["O", 0.4228, 0.1141, 0.5176], ["Ga", 0.149, 0.1283, 0.6174], ["O", 0.0723, 0.9057, 0.8619], ["O", 0.8788, 0.9151, 0.4569], ["O", 0.6207, 0.4054, 0.6853], ["Ti", 0.6102, 0.9057, 0.6003], ["Ga", 0.4567, 0.6376, 0.3767], ["O", 0.2051, 0.3881, 0.4889], ["O", 0.413, 0.3267, 0.3839], ["Ti", 0.3314, 0.2938, 0.3155], ["Ti", 0.1184, 0.8382, 0.389], ["Ti", 0.5203, 0.2934, 0.5306], ["O", 0.6555, 0.2616, 0.5493], ["O", 0.5529, 0.6772, 0.7417], ["Ti", 0.5992, 0.9811, 0.7209], ["O", 0.4518, 0.2058, 0.6117], ["Ti", 0.8628, 0.1864, 0.4317], ["O", 0.0333, 0.5132, 0.6828], ["O", 0.7123, 0.6589, 0.2473], ["Ga", 0.1832, 0.4521, 0.7929], ["O", 0.7075, 0.0298, 0.5396], ["O", 0.1239, 0.9766, 0.497], ["O", 0.7944, 0.9283, 0.5948], ["O", 0.7855, 0.351, 0.6669], ["Ga", 0.3164, 0.7685, 0.5353], ["Ti", 0.0372, 0.0631, 0.4781], ["O", 0.013, 0.4592, 0.5119], ["O", 0.3531, 0.9858, 0.6707], ["Ti", 0.0861, 0.8468, 0.5786], ["O", 0.9728, 0.712, 0.3575], ["Ga", 0.8366, 0.9494, 0.3858], ["O", 0.9366, 0.154, 0.4913], ["O", 0.8147, 0.8553, 0.3286], ["O", 0.8872, 0.5098, 0.4458], ["O", 0.0943, 0.2873, 0.8188], ["O", 0.4691, 0.3744, 0.276], ["O", 0.8978, 0.225, 0.6045], ["Ga", 0.4765, 0.0678, 0.8145], ["Ga", 0.9421, 0.7513, 0.8447], ["O", 0.2853, 0.29, 0.6218], ["O", 0.9919, 0.6869, 0.7862], ["O", 0.7839, 0.6516, 0.4328], ["Ti", 0.8015, 0.3979, 0.5066], ["O", 0.2405, 0.637, 0.482], ["Ti", 0.1671, 0.6414, 0.6556], ["Ti", 0.7191, 0.7996, 0.7641], ["O", 0.9756, 0.3248, 0.3919], ["O", 0.8063, 0.4213, 0.7744], ["Ga", 0.5079, 0.9128, 0.2709], ["O", 0.1009, 0.754, 0.4576], ["O", 0.0753, 0.9588, 0.3698], ["O", 0.233, 0.6357, 0.5841], ["O", 0.3852, 0.2866, 0.49], ["O", 0.0882, 0.7246, 0.6148], ["O", 0.9724, 0.1147, 0.3911], ["Ti", 0.676, 0.3176, 0.7342], ["O", 0.3001, 0.5885, 0.6769], ["Ti", 0.8147, 0.2176, 0.671], ["O", 0.7995, 0.6492, 0.8818], ["O", 0.6707, 0.4823, 0.3521], ["Ti", 0.3085, 0.3616, 0.4453], ["Ti", 0.2568, 0.4201, 0.6552], ["H", 0.1116, 0.5633, 0.2368], ["H", 0.1985, 0.405, 0.2676], ["H", 0.3425, 0.5086, 0.2697], ["H", 0.9671, 0.8279, 0.2617], ["H", 0.1424, 0.2588, 0.8403], ["H", 0.6876, 0.6787, 0.8579], ["H", 0.6241, 0.1381, 0.8848], ["H", 0.7822, 0.5645, 0.889]]}, "definitions": "The barrier for holes is the channel's valence edge less the insulator's, and that for electrons is the insulator's conduction edge less the channel's. By our own rule, the glass's valence edge passes over one filled level for every 20 anions, which in oxides usually puts it 0.2 to 0.7 eV under the highest, and with nitrogen can put it further. Its conduction edge passes over up to as many empty levels that are spread over fewer than ten atoms.", "run_times": ["r²SCAN and HSE06 on the channel in our DFT code, 2 runs (3 to 12 atoms): 17 to 235 s each on 16 vCPUs (AMD EPYC, Intel Xeon).", "melt, quench and vibrations of the glass with PET-MAD, 6 runs (114 atoms): 1,503 to 3,183 s each on 4 vCPUs (AMD EPYC, Intel Xeon).", "r²SCAN relaxation of the glass in our DFT code, 6 runs (114 atoms): 190 to 636 s each on 16 vCPUs (AMD EPYC).", "levels of the glass in our DFT code, once with HSE06 and twice with dielectric-dependent PBE0, 6 runs (114 atoms): 344 to 808 s each on 16 vCPUs (AMD EPYC).", "melt and quench of the film with PET-MAD, 16 runs (163 atoms): 2,691 to 2,985 s each on 4 vCPUs (AMD EPYC).", "relaxation of the sheet on the film with PET-MAD and D3, 16 runs (199 atoms): 531 to 1,310 s each on 4 vCPUs (AMD EPYC, Intel Xeon).", "r²SCAN+rVV10 relaxation of the stack in our DFT code, 16 runs (199 atoms): 141 to 781 s each on 16 vCPUs (AMD EPYC, Intel Xeon)."]}